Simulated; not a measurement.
{"series": "Ions by the loss of I from MBrI2, in the gas", "what_changes": "the central atom, M", "about": "These values are gathered from the members' own records, and the series may have further members that aren't given here. A pair of members is compared in the methods that have both. The methods disagree on it if two put it in opposite orders, each by more than any stated margin, and it's otherwise too close to tell if one is within that margin. Signs are counted likewise. A percentage is null where the mean size is within the margin. Agreement between methods doesn't show that they're right.", "quantities": [{"quantity": "the threshold at 0 K of dissociative attachment, with the electron on what is lost, in eV", "methods_and_checks": ["A threshold is the least energy that an electron has to bring for the parts at rest, with no barrier or resonance calculated, and a negative one means that the step gives out energy. Single points in PySCF, in a triple-zeta basis with diffuse functions (quadruple zeta for CCSD(T)), on ωB97X-D3(BJ) structures, with a shared spin–orbit shift and, unless the value is vertical, zero-point energy. A member may never have been made. Each ion has the lowest form that any start reached. Other isomers weren't searched for, and may lie lower. Thresholds of attachment aren't checked against measurements."], "members": [{"member": "e⁻ + BBrI2 → BBrI + I⁻", "ωB97M-V": 0.44, "PBE0-D3(BJ)": 0.39, "r²SCAN-D4": 0.22, "B2GP-PLYP-D3(BJ)": 0.44, "CCSD(T)": 0.35}, {"member": "e⁻ + AlBrI2 → AlBrI + I⁻", "ωB97M-V": 0.41, "PBE0-D3(BJ)": 0.34, "r²SCAN-D4": 0.27, "B2GP-PLYP-D3(BJ)": 0.43, "CCSD(T)": 0.4}, {"member": "e⁻ + CBrI2 → CBrI + I⁻", "ωB97M-V": -1.16, "PBE0-D3(BJ)": -0.94, "r²SCAN-D4": -1.09, "B2GP-PLYP-D3(BJ)": -1.0, "CCSD(T)": -1.2}, {"member": "e⁻ + SiBrI2 → SiBrI + I⁻", "ωB97M-V": -1.61, "PBE0-D3(BJ)": -1.25, "r²SCAN-D4": -1.24, "B2GP-PLYP-D3(BJ)": -1.34, "CCSD(T)": -1.53}, {"member": "e⁻ + GeBrI2 → GeBrI + I⁻", "ωB97M-V": -2.06, "PBE0-D3(BJ)": -1.83, "r²SCAN-D4": -1.84, "B2GP-PLYP-D3(BJ)": -1.88, "CCSD(T)": -2.03}, {"member": "e⁻ + SnBrI2 → SnBrI + I⁻", "ωB97M-V": -2.04, "PBE0-D3(BJ)": -1.89, "r²SCAN-D4": -1.89, "B2GP-PLYP-D3(BJ)": -1.96, "CCSD(T)": -2.07}], "agreement": {"margin": 0.05, "all methods": {"on_each_member's_sign": {"agree": 6, "disagree": 0}, "on_each_pair's_order": {"agree": 13, "disagree": 0, "too_close_to_tell": 2}}, "PBE0-D3(BJ) against ωB97M-V": {"on_each_member's_sign": {"agree": 6, "disagree": 0}, "on_each_pair's_order": {"agree": 13, "disagree": 0, "too_close_to_tell": 2}, "mean_difference": 0.14, "mean_absolute_difference_as_percent_of_the_mean_size": 14.0, "mean_absolute_difference_in_changes_between_members_as_percent_of_their_mean_size": 15.1}, "r²SCAN-D4 against ωB97M-V": {"on_each_member's_sign": {"agree": 6, "disagree": 0}, "on_each_pair's_order": {"agree": 13, "disagree": 0, "too_close_to_tell": 2}, "mean_difference": 0.075, "mean_absolute_difference_as_percent_of_the_mean_size": 15.2, "mean_absolute_difference_in_changes_between_members_as_percent_of_their_mean_size": 20.2}, "B2GP-PLYP-D3(BJ) against ωB97M-V": {"on_each_member's_sign": {"agree": 6, "disagree": 0}, "on_each_pair's_order": {"agree": 13, "disagree": 0, "too_close_to_tell": 2}, "mean_difference": 0.118, "mean_absolute_difference_as_percent_of_the_mean_size": 9.2, "mean_absolute_difference_in_changes_between_members_as_percent_of_their_mean_size": 9.4}, "CCSD(T) against ωB97M-V": {"on_each_member's_sign": {"agree": 6, "disagree": 0}, "on_each_pair's_order": {"agree": 13, "disagree": 0, "too_close_to_tell": 2}, "mean_difference": -0.01, "mean_absolute_difference_as_percent_of_the_mean_size": 3.6, "mean_absolute_difference_in_changes_between_members_as_percent_of_their_mean_size": 5.3}}}, {"quantity": "the threshold at 0 K of dissociative ionisation, in eV", "methods_and_checks": ["A threshold is the least energy that an electron has to bring for the parts at rest, with no barrier or resonance calculated, and a negative one means that the step gives out energy. Single points in PySCF, in a triple-zeta basis with diffuse functions (quadruple zeta for CCSD(T)), on ωB97X-D3(BJ) structures, with a shared spin–orbit shift and, unless the value is vertical, zero-point energy. A member may never have been made. Each ion has the lowest form that any start reached. Other isomers weren't searched for, and may lie lower. The check that follows covers only the members that are marked as within it. On 16 measured thresholds of dissociative ionisation (of halomethanes, three hydrides and three carbonyls), ωB97M-V is off by a mean of 0.25 eV (2.1%), which passes the limit of 3% that was set beforehand, as do its trends."], "members": [{"member": "e⁻ + BBrI2 → BBrI⁺ + I + 2 e⁻", "ωB97M-V": 10.22, "PBE0-D3(BJ)": 10.39, "r²SCAN-D4": 10.29, "B2GP-PLYP-D3(BJ)": 10.23, "CCSD(T)": 10.23}, {"member": "e⁻ + AlBrI2 → AlBrI⁺ + I + 2 e⁻", "ωB97M-V": 10.64, "PBE0-D3(BJ)": 10.76, "r²SCAN-D4": 10.75, "B2GP-PLYP-D3(BJ)": 10.66, "CCSD(T)": 10.67}, {"member": "e⁻ + CBrI2 → CBrI⁺ + I + 2 e⁻", "ωB97M-V": 10.23, "PBE0-D3(BJ)": 10.32, "r²SCAN-D4": 10.16, "B2GP-PLYP-D3(BJ)": 10.21, "CCSD(T)": 10.2}, {"member": "e⁻ + SiBrI2 → SiBrI⁺ + I + 2 e⁻", "ωB97M-V": 10.31, "PBE0-D3(BJ)": 10.54, "r²SCAN-D4": 10.48, "B2GP-PLYP-D3(BJ)": 10.41, "CCSD(T)": 10.35}, {"member": "e⁻ + GeBrI2 → GeBrI⁺ + I + 2 e⁻", "ωB97M-V": 10.13, "PBE0-D3(BJ)": 10.29, "r²SCAN-D4": 10.28, "B2GP-PLYP-D3(BJ)": 10.22, "CCSD(T)": 10.16}, {"member": "e⁻ + SnBrI2 → SnBrI⁺ + I + 2 e⁻", "ωB97M-V": 9.92, "PBE0-D3(BJ)": 10.02, "r²SCAN-D4": 10.07, "B2GP-PLYP-D3(BJ)": 9.94, "CCSD(T)": 9.95}], "agreement": {"margin": 0.05, "all methods": {"on_each_member's_sign": {"agree": 6, "disagree": 0}, "on_each_pair's_order": {"agree": 12, "disagree": 1, "too_close_to_tell": 2}}, "PBE0-D3(BJ) against ωB97M-V": {"on_each_member's_sign": {"agree": 6, "disagree": 0}, "on_each_pair's_order": {"agree": 13, "disagree": 0, "too_close_to_tell": 2}, "mean_difference": 0.145, "mean_absolute_difference_as_percent_of_the_mean_size": 1.4, "mean_absolute_difference_in_changes_between_members_as_percent_of_their_mean_size": 22.9}, "r²SCAN-D4 against ωB97M-V": {"on_each_member's_sign": {"agree": 6, "disagree": 0}, "on_each_pair's_order": {"agree": 12, "disagree": 1, "too_close_to_tell": 2}, "mean_difference": 0.0967, "mean_absolute_difference_as_percent_of_the_mean_size": 1.2, "mean_absolute_difference_in_changes_between_members_as_percent_of_their_mean_size": 35.7}, "B2GP-PLYP-D3(BJ) against ωB97M-V": {"on_each_member's_sign": {"agree": 6, "disagree": 0}, "on_each_pair's_order": {"agree": 12, "disagree": 0, "too_close_to_tell": 3}, "mean_difference": 0.0367, "mean_absolute_difference_as_percent_of_the_mean_size": 0.4, "mean_absolute_difference_in_changes_between_members_as_percent_of_their_mean_size": 20.2}, "CCSD(T) against ωB97M-V": {"on_each_member's_sign": {"agree": 6, "disagree": 0}, "on_each_pair's_order": {"agree": 13, "disagree": 0, "too_close_to_tell": 2}, "mean_difference": 0.0183, "mean_absolute_difference_as_percent_of_the_mean_size": 0.3, "mean_absolute_difference_in_changes_between_members_as_percent_of_their_mean_size": 9.9}}}, {"quantity": "the threshold at 0 K of dissociative attachment, with the electron on what remains, in eV", "methods_and_checks": ["A threshold is the least energy that an electron has to bring for the parts at rest, with no barrier or resonance calculated, and a negative one means that the step gives out energy. Single points in PySCF, in a triple-zeta basis with diffuse functions (quadruple zeta for CCSD(T)), on ωB97X-D3(BJ) structures, with a shared spin–orbit shift and, unless the value is vertical, zero-point energy. A member may never have been made. Each ion has the lowest form that any start reached. Other isomers weren't searched for, and may lie lower. Thresholds of attachment aren't checked against measurements."], "members": [{"member": "e⁻ + BBrI2 → BBrI⁻ + I", "ωB97M-V": 1.52, "PBE0-D3(BJ)": 1.76, "r²SCAN-D4": 1.68, "B2GP-PLYP-D3(BJ)": 1.72, "CCSD(T)": 1.43}, {"member": "e⁻ + AlBrI2 → AlBrI⁻ + I", "ωB97M-V": 0.66, "PBE0-D3(BJ)": 0.84, "r²SCAN-D4": 0.94, "B2GP-PLYP-D3(BJ)": 0.87, "CCSD(T)": 0.76}, {"member": "e⁻ + CBrI2 → CBrI⁻ + I", "ωB97M-V": -0.3, "PBE0-D3(BJ)": -0.15, "r²SCAN-D4": -0.33, "B2GP-PLYP-D3(BJ)": -0.18, "CCSD(T)": -0.33}, {"member": "e⁻ + SiBrI2 → SiBrI⁻ + I", "ωB97M-V": -0.22, "PBE0-D3(BJ)": 0.01, "r²SCAN-D4": 0.01, "B2GP-PLYP-D3(BJ)": -0.02, "CCSD(T)": -0.22}, {"member": "e⁻ + GeBrI2 → GeBrI⁻ + I", "ωB97M-V": -0.9, "PBE0-D3(BJ)": -0.65, "r²SCAN-D4": -0.66, "B2GP-PLYP-D3(BJ)": -0.69, "CCSD(T)": -0.87}, {"member": "e⁻ + SnBrI2 → SnBrI⁻ + I", "ωB97M-V": -0.96, "PBE0-D3(BJ)": -0.75, "r²SCAN-D4": -0.75, "B2GP-PLYP-D3(BJ)": -0.81, "CCSD(T)": -0.95}], "agreement": {"margin": 0.05, "all methods": {"on_each_member's_sign": {"agree": 5, "disagree": 0, "too_close_to_tell": 1}, "on_each_pair's_order": {"agree": 15, "disagree": 0}}, "PBE0-D3(BJ) against ωB97M-V": {"on_each_member's_sign": {"agree": 5, "disagree": 0, "too_close_to_tell": 1}, "on_each_pair's_order": {"agree": 15, "disagree": 0}, "mean_difference": 0.21, "mean_absolute_difference_as_percent_of_the_mean_size": 27.6, "mean_absolute_difference_in_changes_between_members_as_percent_of_their_mean_size": 4.1}, "r²SCAN-D4 against ωB97M-V": {"on_each_member's_sign": {"agree": 5, "disagree": 0, "too_close_to_tell": 1}, "on_each_pair's_order": {"agree": 15, "disagree": 0}, "mean_difference": 0.182, "mean_absolute_difference_as_percent_of_the_mean_size": 25.2, "mean_absolute_difference_in_changes_between_members_as_percent_of_their_mean_size": 10.5}, "B2GP-PLYP-D3(BJ) against ωB97M-V": {"on_each_member's_sign": {"agree": 5, "disagree": 0, "too_close_to_tell": 1}, "on_each_pair's_order": {"agree": 15, "disagree": 0}, "mean_difference": 0.182, "mean_absolute_difference_as_percent_of_the_mean_size": 23.9, "mean_absolute_difference_in_changes_between_members_as_percent_of_their_mean_size": 3.7}, "CCSD(T) against ωB97M-V": {"on_each_member's_sign": {"agree": 6, "disagree": 0}, "on_each_pair's_order": {"agree": 15, "disagree": 0}, "mean_difference": 0.00333, "mean_absolute_difference_as_percent_of_the_mean_size": 5.7, "mean_absolute_difference_in_changes_between_members_as_percent_of_their_mean_size": 6.6}}}]}